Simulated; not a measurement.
{"formula": "BaMg2Sb2", "space_group": "P-3m1", "property": "point defect", "of": {"defect": "Er on Ba's site"}, "method": {"name": "r²SCAN+rVV10 supercell at one k-point, searched from several starting structures in PBEsol, corrected for its size, and set against HSE06's band edges, with the 4f electrons of Er held in the core, as many as Er³⁺ has", "program": "VASP 6.6.1, with our DFT code for the band edges and the permittivity, and pydefect 0.10.1 for the correction", "known_error": "This sort of defect wasn't checked systematically, but donors' levels deeper than 0.1 eV were 0.4 eV from measured ones on average, and anion vacancies' 0.6 eV; any level at which the 4f shell of Er gains or loses an electron is missing, and so is any charge that needs one; formation energies were 0.5 eV off for Schottky and Frenkel pairs, nearly all in halides, and a like calculation of neutral oxygen vacancies was 0.8 eV off."}, "notes": ["Charges from +1 to −1 were calculated, in a supercell of 50 atoms whose images lie 11.6 Å apart. There, at one mean-value k-point, away from Γ, VASP relaxed ten defect structures with PBEsol, and then, with r²SCAN+rVV10, the best at each charge that the defect held. A relaxation stops, often at its first step in the second functional, once it is predicted to gain under 4 meV more in the first or 8 meV in the second, and that gain is counted. One that runs out of steps may have up to 50 meV left. The size correction (after Kumagai and Oba) uses a static permittivity of 13.7 to 15.5 by axis.", "Only the nearest neighbours are listed, so longer bonds may be left out.", "The remaining notes are on the crystal's structure and ground state.", "Without spin–orbit coupling, a narrow gap in r²SCAN+rVV10 of a compound of Sb, Te, Hg or Tl can be too wide as well as too narrow.", "With spin–orbit coupling a gap in r²SCAN+rVV10 is usually too narrow, so it needn't be nearer the real one than the gap without."], "caution": "Some of these results are doubtful; see the notes after them.", "values": {"host_band_gap_eV": 1.36, "stable_charges": [1, 0], "transition_levels": [{"charges": "+1/0", "above_valence_band_eV": 1.34, "below_conduction_band_eV": 0.02, "kind": "shallow donor"}], "formation_energy_with_fermi_level_at_valence_band_top_eV": {"+1": -0.29, "0": 1.05}, "formation_energy_with_fermi_level_in_mid_gap_eV": 0.39, "growth_for_these_energies": {"favours_the_defect": "most", "chemical_potentials_from_elements_at_0_K_eV": {"Er": -1.46, "Ba": -2.33}, "in_equilibrium_with": ["elemental Mg", "solid Mg₃Sb₂ from the Materials Project", "solid ErSb from the Materials Project"]}}, "structure": {"cell": {"a": 4.773, "c": 8.145}, "sites": [["Ba", "1a", 0, 0, 0], ["Mg", "2d", "1/3", "2/3", 0.3764], ["Sb", "2d", "1/3", "2/3", 0.7316]], "relaxed_in": "r²SCAN+rVV10", "starting_structure": "a measured one from the Crystallography Open Database"}, "ground_state": {"method": "r²SCAN+rVV10", "program": "our DFT code", "energy_above_hull_meV_per_atom": 0, "magnetic_order": "none"}, "notes_on_the_results": {"notes": ["Aligned by the mean electrostatic potential, HSE06's valence-band top lies 0.17 eV below r²SCAN+rVV10's, and its conduction-band bottom 0.09 eV above r²SCAN+rVV10's, whose gap is 1.10 eV with the supercell's settings. These values leave out spin–orbit coupling, which narrows the ground state's gap by 0.21 eV. Unless it is said below, a deep level stays put while those edges move, so its depth changes by that edge's shift.", "The level (+1/0) is shallow: no deeper state of its electron was found by a search that began in PBEsol, and a hydrogen-like model with a calculated band mass of 0.34 free-electron masses binds it by roughly 0.023 eV.", "At a charge of +1, it has 6 Sb at 3.30 Å and 6 Mg at 4.12 Å, where Ba had 6 Sb at 3.52 Å and 6 Mg at 4.12 Å.", "The 4f electrons of Er are held in the core, so any band edge, level or trapping that they would bring is left out. At a charge of −1 the extra electrons spread widely from each of the search's usual starting structures that settled in PBEsol, whose conduction band lies too low. So four distorted starting structures were relaxed again at a k-point where that band lies 0.23 eV higher. None gave a settled structure with those electrons localised in the gap. A DX centre isn't ruled out.", "With the Fermi level less than 0.29 eV above the valence-band top its energy is below zero, so it would form until it had pushed the Fermi level back.", "The remaining notes are on the crystal's structure and ground state.", "Learned potentials relaxed some other structures of this formula and put them higher, and DFT didn't calculate them, so one may still be lower."]}, "run_times": {"this_property": ["Our DFT code, r²SCAN single point, 2 runs (5 atoms): 6 s (75 k-points) and 9 s (288 k-points) on 4 vCPUs.", "Our DFT code, r²SCAN single point with band energies, 3 runs (5 atoms, 75 k-points): from 7 s (bands at 18 k-points) to 12 s (bands at 68 k-points) on 4 vCPUs (AMD EPYC), summing to 30 s.", "Our DFT code, HSE06 single point with band energies (5 atoms, 144 k-points, bands at 2 k-points): 50 s on 16 vCPUs (AMD EPYC).", "Our DFT code, r²SCAN single point with band energies (5 atoms, 144 k-points, bands at 4 k-points): 7 s on 4 vCPUs (AMD EPYC).", "Our DFT code, r²SCAN DFPT Γ-point phonons, permittivity and Born charges with their ground state (5 atoms, 144 k-points, 405-point k-mesh for the density and further k-points of its own for the field's response): 33 s on 16 vCPUs (AMD EPYC).", "pydefect, finite-size charge corrections, 9 runs: 2 to 3 s each on 4 vCPUs (AMD EPYC), summing to 19 s.", "Its runs, timed or not, include those on the perfect crystal, and any on an element, but not those behind its hull of competing phases."]}}